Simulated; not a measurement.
{"formula": "MnPd2As", "space_group": "Fm-3m", "property": "surface energy and work function", "of": {"face": "(1 1 1)", "termination": "half a plane of As, with Pd at 0.90 Å beneath it as cut"}, "method": {"name": "r²SCAN on a slab", "program": "dft"}, "notes": ["The cut leaves half of one plane on each side, and a face that ends in a whole plane can have very different values.", "The cut breaks 23.6 Pd–As (2.71 Å), 17.7 Mn–As (3.13 Å), 17.7 Pd–Pd (3.13 Å) and 11.8 Mn–Pd (2.71 Å) bonds per nm², for the two new faces together.", "The slab is bare and stoichiometric. A learned potential (PET-OMat) chose its cut and starting positions, from which r²SCAN relaxed it.", "The remaining notes are on the crystal's structure and ground state.", "r²SCAN can give a metal moments that are too large, or that the real one lacks, and can choose the wrong order."], "caution": "Some of these results are doubtful; see the notes after them.", "structure": {"cell": {"a": 6.254}, "sites": [["Mn", "4a", 0, 0, 0], ["Pd", "8c", 0.25, 0.25, 0.25], ["As", "4b", 0.5, 0.5, 0.5]], "relaxed_in": "r²SCAN", "starting_structure": "a calculated one from the Materials Project", "slab": {"atoms": 24, "thickness_A": 10.8, "surface_cell": {"a": 4.42, "b": 7.66, "gamma": 90.0}}}, "values": {"surface_energy_J_per_m2": null, "work_function_eV": null}, "ground_state": {"method": "r²SCAN", "program": "dft", "energy_above_hull_meV_per_atom": 105, "magnetic_order": "ferromagnetic"}, "notes_on_the_results": {"notes": ["More than 3.5 Å below the face, neighbouring atoms move 0.8 Å against each other as the slab relaxes, so it may no longer be a piece of this crystal. So its figures are unreliable, and none is given as a value."], "on_the_method": {"known_error": "None applies, since it gives no value."}}, "run_times": {"this_property": ["The learned potential PET-OMat, first guess at the structure, which DFT may not use (4 atoms): 7 s on 4 vCPUs (Intel Xeon).", "The learned potential PET-OMat, screening and relaxations of candidate slabs, 3 runs (at most 96 atoms): from 51 s (1 face) to 3.5 min (8 faces) on 16 vCPUs (AMD EPYC), summing to 5.3 min.", "r²SCAN relaxation in a fixed cell (20 atoms, 54 k-points, spin-polarised, cell with vacuum, 5 steps): 5 s on one H100 GPU.", "r²SCAN relaxation in a fixed cell (24 atoms, 45 k-points, spin-polarised, cell with vacuum, 10 steps): 75 s on 16 vCPUs (AMD EPYC 9R45).", "r²SCAN single point, 3 runs (spin-polarised): from 73 s (4 atoms, 3,510 k-points) to 3.3 min (20 atoms, 117 k-points, cell with vacuum) on 4 vCPUs, summing to 6.9 min.", "r²SCAN single point (24 atoms, 104 k-points, spin-polarised, cell with vacuum): 53 s on 16 vCPUs (AMD EPYC).", "r²SCAN relaxation in a fixed cell, 2 runs (spin-polarised, cell with vacuum): 28 s (16 atoms, 81 k-points, 4 steps) and 2.0 min (32 atoms, 45 k-points, 5 steps) on 16 vCPUs (AMD EPYC).", "r²SCAN single point, 3 runs (spin-polarised): from 23 s (16 atoms, 169 k-points, cell with vacuum) to 2.2 min (32 atoms, 91 k-points, cell with vacuum) on 16 vCPUs (AMD EPYC), summing to 3.8 min.", "r²SCAN single point (4 atoms, 3,549 k-points, spin-polarised): 67 s on 4 vCPUs (AMD EPYC).", "Together these used 4.2 vCPU-hours and 5 s of an H100.", "These runs were for 4 cuts of its faces together."]}}